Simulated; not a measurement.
{"formula": "V6O5F19", "space_group": "P1", "property": "altermagnetism and spin splitting", "method": {"name": "r²SCAN+U+rVV10 (U = 1 eV on V)", "program": "dft", "known_error": "Its classing of a given order agreed with a second analysis for all 137 antiferromagnets in our tests, so it is as sure as the calculated order and structure."}, "notes": ["The remaining notes are on the crystal's structure and ground state.", "In our tests on five chlorides and bromides, the gap in r²SCAN with a U was up to 1.5 eV too narrow. We have tested no fluoride, whose gap may be several eV too narrow.", "r²SCAN+U+rVV10 can choose the wrong magnetic order, or give one to a crystal that really has none.", "A U can give moments to a compound with one d electron that really has none, as it does the metal SrVO₃, and VO₂, whose ions really pair."], "caution": "The crystal's structure or ground state is in some doubt; see the notes after the results.", "values": {"is_altermagnet": false, "largest_spin_moment_within_a_sphere_μB": 0.73}, "structure": {"cell": {"a": 5.477, "b": 5.464, "c": 12.217, "alpha": 77.1, "beta": 89.86, "gamma": 88.96}, "sites": [["V", "1a", 0, 0, 0], ["V", "1a", 0.0299, 0.3085, 0.3331], ["V", "1a", 0.1571, 0.6742, 0.6663], ["V", "1a", 0.5028, 0.5509, 1.0001], ["V", "1a", 0.556, 0.8343, 0.3331], ["V", "1a", 0.6602, 0.2251, 0.6664], ["O", "1a", 0.2908, 0.7566, 1.0003], ["O", "1a", 0.3695, 0.4688, 0.6661], ["O", "1a", 0.7915, 0.7995, -0.0003], ["O", "1a", 0.8242, 0.1064, 0.3331], ["O", "1a", 0.8688, 0.4257, 0.6664], ["F", "1a", 0.0749, 0.6221, 0.8071], ["F", "1a", 0.0814, 0.292, 0.4748], ["F", "1a", 0.0833, 0.9566, 0.1405], ["F", "1a", 0.3226, 0.9464, 0.6666], ["F", "1a", 0.3278, 0.6027, 0.3331], ["F", "1a", 0.3371, 0.2788, 1.0001], ["F", "1a", 0.3067, 0.0958, 0.3335], ["F", "1a", 0.5765, 0.1296, 0.8067], ["F", "1a", 0.5826, 0.7961, 0.4771], ["F", "1a", 0.5875, 0.4619, 0.1407], ["F", "1a", 0.5766, 0.2684, 0.526], ["F", "1a", 0.5816, 0.9409, 0.1892], ["F", "1a", 0.5848, 0.6027, 0.8593], ["F", "1a", 0.8194, 0.5916, 0.3329], ["F", "1a", 0.8275, 0.945, 0.6669], ["F", "1a", 0.8327, 0.2801, -0.0004], ["F", "1a", 1.0734, 0.7644, 0.5256], ["F", "1a", 1.0818, 0.4327, 0.1914], ["F", "1a", 1.0839, 0.0959, 0.8598]], "relaxed_in": "r²SCAN+U+rVV10 (U = 1 eV on V)", "starting_structure": "a calculated one from the Materials Project"}, "ground_state": {"method": "r²SCAN+U+rVV10", "program": "dft", "energy_above_hull_meV_per_atom": 15, "magnetic_order": "antiferromagnetic"}, "notes_on_the_results": {"notes": ["In the calculated order, spins are opposed in all of the V5–V5 pairs at 5.47 Å and in none at 7.67 Å. An element's sites are numbered as they come in the structure. The real crystal's pattern can be another.", "It isn't an altermagnet, since a translation takes one spin's atoms to the other's, which makes the two spins' bands the same at every k-point. None of the orders that were searched is one.", "The remaining notes are on the crystal's structure and ground state.", "The crystal's relaxation moved far from the starting structure."]}}